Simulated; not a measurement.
{"subject": "A step of wet etching: the Ge–Si bond of Ge(SiH₃)₃–SiH₃, attacked in water by H₂O₂ with HF, as an oxidant, with 3 further water molecules", "context": "The cluster is a free molecule that stands for one site of SiGe, with no lattice to hold it. The etchant is met in mixtures of HF and H₂O₂. Clusters and etchants are crossed systematically, so this needn't be a workable etch, and one step's rate isn't a film's etch rate.", "cluster_smiles": "[SiH3][Ge:1]([SiH3])([SiH3])[SiH3:2]", "etchant_smiles": "[OH:3][OH:4].F", "numbered_atoms": "1 is the centre, 2 leaves it, and 3 or an atom like it attacks, and parts from 4. Protons on N, O, S and halogens are free to move, so the names are of the starting forms.", "total_charge": 0, "method": {"search": "A learned potential (OrbMol-v2), with a correction for the solvent that we fitted to DFT, searched at random for the complexes, intermediates and saddles, with protons passing directly or by way of the other molecules. It kept only paths on which the named etchant breaks the named bond, though a water may bind the centre too, and which leave the cluster's other bonds whole. So an attack by another of the molecules, on another bond or on a capping group may be faster. Most of that search ran on a quicker network that we taught to copy the potential, which then refined the lowest. All structures are closed shells, so no path by way of radicals, or of the solid's own electrons and holes, was searched.", "structures_and_vibrations": "B3LYP-D4 in PySCF, in a C-PCM continuum of water with SMD's radii (but at least 2 Å for metals), then converged the lowest candidates, followed each saddle downhill to both its ends by relaxations in short steps, and gave the vibrations, by differences of its forces. Its basis is def2-SVP on H to F, and def2-TZVP on heavier atoms without the main groups' f functions, with diffuse functions on N, chalcogens and halogens. Every structure, vibration and energy here is from DFT or beyond. ", "energies": "Final energies are single points by PySCF, in the def2-TZVPD basis with density fitting, in SMD's continuum of water at 25 °C, with SMD18's radii for Br and I and at least 2 Å for each metal. Elements past Kr have def2's scalar-relativistic core potentials, and there is no other relativity, no spin–orbit coupling and no counterpoise correction. The second continuum is C-PCM, with 1.2 times the van der Waals radii (1.32 Å for H, and at least 2.4 Å for metals) and no surface tensions. The values in a vacuum are on the same structures. There most ions with two or more negative charges don't bind their last electrons, which only the basis holds in. CCSD(T) is a composite estimate of its basis limit in a vacuum, with ωB97M-V's solvation energy added: Hartree–Fock in quadruple zeta, MP2's correlation extrapolated from triple and quadruple zeta (both by PySCF), and Psi4's DLPNO-CCSD(T) less its local MP2 in triple zeta, with its normal cut-offs, but for a tight one on pairs and looser ones on triples. The bases are jun-cc-pV(n+d)Z for H, B to F and Al to Cl, cc-pwCVnZ for the d block, and aug-cc-pwCVnZ less its highest diffuse shell for the heavier p block, with core potentials from Cu on. The d block's outer cores and the heavier p block's d shells are correlated, and other cores are frozen. On 14 small reactions of ours, the local approximation was 0.014 eV (0.6% of their mean size) from canonical CCSD(T) on average, and at most 0.04 eV (3%), and bound every complex a little too weakly. ωB97M-V was repeated in def2-QZVPPD, as a check of the basis. Psi4 repeated ωB97M-V as a second code, with PCMSolver's IEF-PCM on the same spheres, in the median of five tilings. It began from PySCF's orbitals in a small basis, and took from PySCF SMD's surface tensions and any core potentials' integrals.", "charges_and_bond_orders": "Charges, Wiberg's bond orders (both in intrinsic atomic orbitals) and frontier levels are ωB97M-V's in SMD. Atoms are numbered by their lines in that point's own structure, and angles are in degrees.", "free_energies": "A free energy adds to each method's energy the zero-point and thermal terms of a rigid rotor and harmonic oscillator, with Grimme's free-rotor entropy for soft modes, at 1 mol/L. Each state is the lowest arrangement that was found for it, with no symmetry number or entropy of conformers, so values are for one bond. Changes of conformer and of hydrogen bonds, the moves of protons away from an intermediate's centre or within the reactants' and products' complexes, and a metal's uptake of water are all taken to be fast.", "barriers_and_rates": "The barrier is the largest rise in free energy along the path, from the separate reactants, their complex, or any intermediate that is reached before that rise's top. B3LYP-D4, with estimated thermal terms, judges which minima off the path are so reached. But where such a minimum seemed deep enough to raise the barrier, and its way in lay within about 30 kJ/mol of that top, ωB97M-V at 25 °C settles it for all methods. Every method's barrier is along the path that is lowest by ωB97M-V, which needn't be its own lowest. Rates are Eyring's, with no tunnelling or recrossing. The continuum is that of pure water at 25 °C at every temperature, which is a rough stand-in for a hot or concentrated bath, and its own entropy is counted in the energy. Bringing molecules together costs a gas's entropy here, so a barrier from the separate reactants probably grows too fast with temperature, by roughly 15 kJ/mol in 100 K, and these rates give no reliable activation energy."}, "known_errors": "These calculations missed their check against measurements, in every method. On 31 measured rates of molecules in water, ωB97M-V's barriers are 13 kJ/mol (17%) off on average, which is over a hundredfold in rate. It orders 49 of 53 clearly different pairs of molecules' rates rightly, but its differences are about as far off as the measured ones are large. Against 19 etch rates of Si, Ge and their compounds, each taken as one site's barrier, it's 27 kJ/mol (30%) off, and orders only 16 of 21 clear pairs rightly, so it doesn't predict selectivities. Its 22 activation energies are 30 kJ/mol (51%) too low on average. No molecule tested an oxidation, fluoride's attack on Si, or any bond of Si or Ge but Si–O, and nothing tested HfO₂, ZrO₂, a low-k film or any III–V compound but AlN. For bonds of Ge, ωB97M-V rightly makes SiGe slower than Si in TMAH, but with a barrier 40 kJ/mol (46%) too high. That of Ge in H₂O₂ is 57 (83%) too high, which wrongly makes it slower than Si there, though it really etches far faster. In our oxidations by peroxides, ωB97M-V is on average 14 kJ/mol (about 12% of the barrier) above CCSD(T) at 100 highest saddles whose O–O is over 1.7 Å, by up to 49, but on average level with it at 292 shorter ones. So a barrier with a long O–O is probably too high, and its choice between two mechanisms with unlike O–O lengths is unreliable. The products' complex is the lowest oxidised form that was found, which may lie further steps beyond the last saddle. In our own tests, three new searches in place of the one, with an earlier and less thorough way of following them up, moved 102 barriers by 4 kJ/mol (6%) on average, 13 of them by over 10, and by at most 26. Converging and vibrating the structures again in a triple-zeta basis on every atom moved 21 smaller cases' barriers by 1.2 kJ/mol (1.4%) on average, and by at most 4. The forces leave out the grid's response. Adding it, on a finer grid, moved 34 structures' free energies by 0.3 kJ/mol on average (0.4% of a typical barrier), and by at most 3.", "separate_reactants": {"about": "The zero of every level is the cluster alone at 1 mol/L, and the etchant together with its waters at 1 mol/L, each in the continuum. That leaves out the coming together of HF and H₂O₂ from a dilute bath, whose free energy is +10 kJ/mol by ωB97M-V at 1 mol/L, from three waters round each.", "cluster": {"centre": "Ge2", "centre's_charge": -0.31, "centre's_neighbours": [{"atoms": "Ge2–Si5", "group": "SiH₃, which leaves", "length_ang": 2.39, "bond_order": 0.98, "charge": 0.46}, {"atoms": "Ge2–Si1", "group": "SiH₃", "length_ang": 2.391, "bond_order": 0.98, "charge": 0.46, "angle_from_the_leaving_atom": 109}, {"atoms": "Ge2–Si3", "group": "SiH₃", "length_ang": 2.39, "bond_order": 0.98, "charge": 0.46, "angle_from_the_leaving_atom": 110}, {"atoms": "Ge2–Si4", "group": "SiH₃", "length_ang": 2.39, "bond_order": 0.98, "charge": 0.46, "angle_from_the_leaving_atom": 110}], "highest_filled_eV": -9.599, "lowest_empty_eV": 0.896}, "etchant_with_its_waters": {"molecules": "H₂O₂ + HF + 3 H₂O", "highest_filled_eV": -10.851}}, "mechanism": "oxidation in several steps", "lowest_path_found": [{"point": "the reactants' complex", "molecules": "GeSi₄H₁₂ + H₂O₂ + HF + 3 H₂O", "free_energy_at_25_C_kJ_per_mol": {"ωB97M-V": 27.4, "PBE0-D3(BJ)": 26.5, "r²SCAN-D4": 27.9, "LC-ωPBE-D3(BJ)": 24.8, "ωB97M-V in C-PCM": 32.5}, "energy_without_thermal_terms_by_ωB97M-V_kJ_per_mol": -21.3, "centre": "Ge2", "centre's_charge": -0.31, "centre's_neighbours": [{"atoms": "Ge2–Si5", "group": "SiH₃, which leaves", "length_ang": 2.389, "bond_order": 0.98, "charge": 0.46}, {"atoms": "Ge2–Si1", "group": "SiH₃", "length_ang": 2.393, "bond_order": 0.98, "charge": 0.45, "angle_from_the_leaving_atom": 108}, {"atoms": "Ge2–Si3", "group": "SiH₃", "length_ang": 2.391, "bond_order": 0.99, "charge": 0.45, "angle_from_the_leaving_atom": 110}, {"atoms": "Ge2–Si4", "group": "SiH₃", "length_ang": 2.391, "bond_order": 0.98, "charge": 0.46, "angle_from_the_leaving_atom": 113}]}, {"point": "saddle 1", "what": "Between the two ends of its descents, Si5–O7 forms, H25 moves from O7 to O10 and H29 moves from O10 to O11.", "unstable_mode_per_cm": "521i", "that_mode_mostly_changes": ["O10–H29", "O11–H29"], "free_energy_at_25_C_kJ_per_mol": {"ωB97M-V": 97.2, "PBE0-D3(BJ)": 91.4, "r²SCAN-D4": 83.2, "LC-ωPBE-D3(BJ)": 99.5, "ωB97M-V in C-PCM": 108.2}, "energy_without_thermal_terms_by_ωB97M-V_kJ_per_mol": 54.3, "note": "By ωB97M-V, with the thermal terms, it lies under a neighbouring minimum, and so is no barrier from that side.", "centre": "Ge2", "centre's_charge": -0.32, "centre's_neighbours": [{"atoms": "Ge2–Si5", "group": "SiH₃(O), which leaves", "length_ang": 2.418, "bond_order": 0.9, "charge": 0.56}, {"atoms": "Ge2–Si1", "group": "SiH₃", "length_ang": 2.389, "bond_order": 0.98, "charge": 0.44, "angle_from_the_leaving_atom": 118}, {"atoms": "Ge2–Si3", "group": "SiH₃", "length_ang": 2.392, "bond_order": 0.98, "charge": 0.44, "angle_from_the_leaving_atom": 108}, {"atoms": "Ge2–Si4", "group": "SiH₃", "length_ang": 2.391, "bond_order": 0.99, "charge": 0.44, "angle_from_the_leaving_atom": 109}], "other_changing_bonds": [{"atoms": "Si5–O7", "length_ang": 2.066, "bond_order": 0.27}, {"atoms": "O7–H25", "length_ang": 1.533, "bond_order": 0.19}, {"atoms": "O10–H25", "length_ang": 1.032, "bond_order": 0.65}, {"atoms": "O10–H29", "length_ang": 1.234, "bond_order": 0.4}, {"atoms": "O11–H29", "length_ang": 1.184, "bond_order": 0.44}], "other_imaginary_modes_counted_as_real_per_cm": ["6i"]}, {"point": "intermediate 1", "what": "an intermediate with the bond whole", "molecules": "GeSi₄H₁₃O₂⁻ + HF + H₃O⁺ + 2 H₂O", "free_energy_at_25_C_kJ_per_mol": {"ωB97M-V": 106.9, "PBE0-D3(BJ)": 101.3, "r²SCAN-D4": 92.9, "LC-ωPBE-D3(BJ)": 109.7, "ωB97M-V in C-PCM": 119.8}, "energy_without_thermal_terms_by_ωB97M-V_kJ_per_mol": 52.5, "centre": "Ge2", "centre's_charge": -0.32, "centre's_neighbours": [{"atoms": "Ge2–Si5", "group": "SiH₃(O), which leaves", "length_ang": 2.427, "bond_order": 0.88, "charge": 0.59}, {"atoms": "Ge2–Si1", "group": "SiH₃", "length_ang": 2.391, "bond_order": 0.98, "charge": 0.43, "angle_from_the_leaving_atom": 120}, {"atoms": "Ge2–Si3", "group": "SiH₃", "length_ang": 2.393, "bond_order": 0.98, "charge": 0.44, "angle_from_the_leaving_atom": 107}, {"atoms": "Ge2–Si4", "group": "SiH₃", "length_ang": 2.391, "bond_order": 0.99, "charge": 0.44, "angle_from_the_leaving_atom": 109}]}, {"point": "saddle 2", "what": "Between the two ends of its descents, Ge2–O7 forms, Ge2–Si5 breaks, O6–O7 breaks, H26 moves from F8 to O6 and H31 moves from O11 to F8.", "unstable_mode_per_cm": "471i", "that_mode_mostly_changes": ["O6–O7", "O6–H26", "Ge2–O7"], "free_energy_at_25_C_kJ_per_mol": {"ωB97M-V": 118.5, "PBE0-D3(BJ)": 105.9, "r²SCAN-D4": 79.8, "LC-ωPBE-D3(BJ)": 135.2, "ωB97M-V in C-PCM": 131.6}, "energy_without_thermal_terms_by_ωB97M-V_kJ_per_mol": 69.9, "centre": "Ge2", "centre's_charge": -0.31, "centre's_neighbours": [{"atoms": "Ge2–Si5", "group": "SiH₃(O), which leaves", "length_ang": 2.513, "bond_order": 0.71, "charge": 0.68}, {"atoms": "Ge2–Si1", "group": "SiH₃", "length_ang": 2.389, "bond_order": 0.98, "charge": 0.43, "angle_from_the_leaving_atom": 124}, {"atoms": "Ge2–Si3", "group": "SiH₃", "length_ang": 2.396, "bond_order": 0.98, "charge": 0.43, "angle_from_the_leaving_atom": 103}, {"atoms": "Ge2–Si4", "group": "SiH₃", "length_ang": 2.391, "bond_order": 0.99, "charge": 0.43, "angle_from_the_leaving_atom": 107}, {"atoms": "Ge2–O7", "group": "O(O)(Si)", "length_ang": 2.656, "bond_order": 0.14, "charge": -0.54, "hydrogen_bonds_accepted": 1, "angle_from_the_leaving_atom": 41}], "other_changing_bonds": [{"atoms": "Si5–O7", "length_ang": 1.833, "bond_order": 0.43}, {"atoms": "O6–O7", "length_ang": 1.601, "bond_order": 0.82}, {"atoms": "O6–H26", "length_ang": 1.317, "bond_order": 0.32}, {"atoms": "F8–H26", "length_ang": 1.061, "bond_order": 0.5}]}, {"point": "the products' complex", "molecules": "GeSi₄H₁₂O + HF + 4 H₂O", "free_energy_at_25_C_kJ_per_mol": {"ωB97M-V": -386.7, "PBE0-D3(BJ)": -371.2, "r²SCAN-D4": -378.5, "LC-ωPBE-D3(BJ)": -384.0, "ωB97M-V in C-PCM": -382.4}, "energy_without_thermal_terms_by_ωB97M-V_kJ_per_mol": -437.5, "centre": "Ge2", "centre's_charge": 0.29, "centre's_neighbours": [{"atoms": "Ge2–Si5", "group": "SiH₃(O), which leaves", "length_ang": 3.203, "bond_order": 0, "charge": 1.0}, {"atoms": "Ge2–Si1", "group": "SiH₃", "length_ang": 2.401, "bond_order": 0.97, "charge": 0.45}, {"atoms": "Ge2–Si3", "group": "SiH₃", "length_ang": 2.404, "bond_order": 0.96, "charge": 0.43}, {"atoms": "Ge2–Si4", "group": "SiH₃", "length_ang": 2.406, "bond_order": 0.96, "charge": 0.43}, {"atoms": "Ge2–O6", "group": "O(Si)", "length_ang": 1.865, "bond_order": 0.67, "charge": -0.95, "hydrogen_bonds_accepted": 1}], "imaginary_modes_counted_as_real_per_cm": ["5i"]}], "barrier": {"at_25_C_kJ_per_mol": {"ωB97M-V": 118.5, "PBE0-D3(BJ)": 105.9, "r²SCAN-D4": 92.9, "LC-ωPBE-D3(BJ)": 135.2, "ωB97M-V in C-PCM": 131.6}, "range_over_the_methods_kJ_per_mol": 42.3, "that_range_as_percent_of_ωB97M-V's_barrier": 36, "by_ωB97M-V_it_runs": "from the separate reactants to saddle 2", "its_parts_by_ωB97M-V_kJ_per_mol": {"energy_in_a_vacuum": 103.4, "the_continuum": -33.5, "zero_point_energy": -3.7, "thermal_enthalpy": 0.7, "minus_T_times_entropy": 51.6}, "the_same_rise_by_the_structures'_B3LYP-D4_kJ_per_mol": 117.4, "the_same_rise_in_repeats_kJ_per_mol": {"ωB97M-V/def2-QZVPPD": 121.1, "ωB97M-V by Psi4": 118.2}}, "rates": [{"celsius": 25, "barrier_by_ωB97M-V_kJ_per_mol": 118.5, "log10_of_the_rate_per_second_with_1_mol_per_L_of_etchant_with_its_parts_together": {"ωB97M-V": -8.0, "PBE0-D3(BJ)": -5.8, "r²SCAN-D4": -3.5, "LC-ωPBE-D3(BJ)": -10.9, "ωB97M-V in C-PCM": -10.3}}, {"celsius": 80, "barrier_by_ωB97M-V_kJ_per_mol": 128.6, "log10_of_the_rate_per_second_with_1_mol_per_L_of_etchant_with_its_parts_together": {"ωB97M-V": -6.2, "PBE0-D3(BJ)": -4.3, "r²SCAN-D4": -2.4, "LC-ωPBE-D3(BJ)": -8.6, "ωB97M-V in C-PCM": -8.1}}], "another_path": {"mechanism": "oxidation in one step", "points": ["the reactants' complex", {"point": "saddle 3", "what": "Between the two ends of its descents, Ge2–O7 forms, Si5–O7 forms, Ge2–Si5 breaks, O6–O7 breaks, H25 moves from O9 to O10, H26 moves from F8 to O6, H27 moves from O7 to O9 and H30 moves from O10 to F8.", "unstable_mode_per_cm": "516i", "that_mode_mostly_changes": ["O6–O7", "Ge2–O7", "O6–H26"], "free_energy_at_25_C_kJ_per_mol": {"ωB97M-V": 124.3, "PBE0-D3(BJ)": 110.2, "r²SCAN-D4": 79.2, "LC-ωPBE-D3(BJ)": 144.9, "ωB97M-V in C-PCM": 136.7}, "energy_without_thermal_terms_by_ωB97M-V_kJ_per_mol": 71.2, "centre": "Ge2", "centre's_charge": -0.31, "centre's_neighbours": [{"atoms": "Ge2–Si5", "group": "SiH₃(O), which leaves", "length_ang": 2.532, "bond_order": 0.69, "charge": 0.69}, {"atoms": "Ge2–Si1", "group": "SiH₃", "length_ang": 2.392, "bond_order": 0.99, "charge": 0.43, "angle_from_the_leaving_atom": 107}, {"atoms": "Ge2–Si3", "group": "SiH₃", "length_ang": 2.398, "bond_order": 0.98, "charge": 0.43, "angle_from_the_leaving_atom": 101}, {"atoms": "Ge2–Si4", "group": "SiH₃", "length_ang": 2.39, "bond_order": 0.98, "charge": 0.44, "angle_from_the_leaving_atom": 125}, {"atoms": "Ge2–O7", "group": "O(O)(Si)", "length_ang": 2.647, "bond_order": 0.15, "charge": -0.54, "hydrogen_bonds_accepted": 1, "angle_from_the_leaving_atom": 41}], "other_changing_bonds": [{"atoms": "Si5–O7", "length_ang": 1.826, "bond_order": 0.44}, {"atoms": "O6–O7", "length_ang": 1.629, "bond_order": 0.8}, {"atoms": "O6–H26", "length_ang": 1.345, "bond_order": 0.3}, {"atoms": "O7–H27", "length_ang": 1.575, "bond_order": 0.17}, {"atoms": "F8–H26", "length_ang": 1.046, "bond_order": 0.52}, {"atoms": "O9–H25", "length_ang": 1.041, "bond_order": 0.62}, {"atoms": "O9–H27", "length_ang": 1.025, "bond_order": 0.66}, {"atoms": "O10–H25", "length_ang": 1.498, "bond_order": 0.21}]}, "the products' complex"], "barrier_at_25_C_kJ_per_mol": {"ωB97M-V": 124.3, "PBE0-D3(BJ)": 110.2, "r²SCAN-D4": 79.2, "LC-ωPBE-D3(BJ)": 144.9, "ωB97M-V in C-PCM": 136.7}}, "net_reaction": {"about": "That bond's reaction with the neutral reagent, between separate molecules in the continuum with no explicit water, each at 1 mol/L but for water, which is pure. The path's own products may differ from these, as by taking up water. Against eight measured equilibria, ωB97M-V's net reactions are 28 kJ/mol (109%) too favourable for the four in which HF replaces a borate's OH, and 6 (47%) off on average for the rest.", "smiles": "OO + [SiH3][Ge]([SiH3])([SiH3])[SiH3] >> O + [SiH3][O][Ge]([SiH3])([SiH3])[SiH3]", "free_energy_at_25_C_kJ_per_mol": {"ωB97M-V": -399.5, "PBE0-D3(BJ)": -378.0, "r²SCAN-D4": -389.4, "LC-ωPBE-D3(BJ)": -391.3, "CCSD(T)": -404.0, "ωB97M-V in C-PCM": -398.9}, "energy_without_thermal_terms_by_ωB97M-V_kJ_per_mol": -412.7}, "starts_in_the_search": 8107, "series": ["Ge–SiH₃, with H or SiH₃ on the centre, in which what changes is the number of SiH₃ groups on the centre", "Ge–SiH₃, with OH or SiH₃ on the centre, in which what changes is the number of SiH₃ groups on the centre", "Ge–SiH₃, with F or SiH₃ on the centre, in which what changes is the number of SiH₃ groups on the centre", "Ge–SiH₃, with SiH₃ or OSiH₃ on the centre, in which what changes is the number of OSiH₃ groups on the centre", "Ge(SiH₃)₃–SiH₃ with each etchant"], "structures_ang": {"the separate cluster": ["Si 1.268 1.819 0.888", "Ge 0.002 -0.004 -0.002", "Si 0.537 -2.006 1.189", "Si -2.330 0.462 0.237", "Si 0.527 -0.278 -2.317", "H 2.724 1.554 0.752", "H 0.945 3.075 0.163", "H 0.954 2.010 2.329", "H 1.985 -2.316 1.057", "H 0.217 -1.847 2.632", "H -0.244 -3.152 0.654", "H -2.687 1.705 -0.496", "H -3.142 -0.658 -0.306", "H -2.676 0.644 1.672", "H -0.240 -1.415 -2.892", "H 1.978 -0.551 -2.487", "H 0.184 0.956 -3.072"], "the reactants' complex": ["Si -0.658 2.935 -3.125", "Ge 0.110 1.418 -1.441", "Si 2.093 0.359 -2.255", "Si 0.609 2.682 0.527", "Si -1.598 -0.216 -1.094", "O -0.677 0.610 3.426", "O -0.682 -0.002 2.123", "F -0.766 -4.109 1.110", "O 1.205 -3.148 0.128", "O -2.155 -2.179 2.465", "O 1.797 -1.068 1.653", "H -1.899 3.626 -2.685", "H -0.953 2.207 -4.388", "H 0.377 3.965 -3.407", "H 3.073 1.378 -2.715", "H 1.770 -0.533 -3.400", "H 2.728 -0.456 -1.187", "H -0.631 3.008 1.276", "H 1.544 1.954 1.418", "H 1.257 3.960 0.124", "H -2.077 -0.693 -2.419", "H -1.093 -1.386 -0.337", "H -2.751 0.376 -0.369", "H -1.284 1.363 3.305", "H 0.075 -3.694 0.675", "H -2.196 -2.447 3.396", "H 1.002 -2.820 -0.763", "H 1.454 -2.337 0.666", "H -1.682 -2.909 2.009", "H -1.256 -0.816 2.266", "H 0.932 -0.622 1.828", "H 2.333 -0.406 1.190"], "saddle 1": ["Si -1.907 -0.493 0.642", "Ge -0.813 1.620 0.856", "Si -2.480 3.264 1.345", "Si 0.600 1.513 2.782", "Si 0.479 2.422 -1.025", "O 0.998 0.194 -2.856", "O 0.399 0.422 -1.538", "F 0.714 -2.176 -3.364", "O -0.084 -4.493 0.315", "O 2.051 -0.961 -0.151", "O 1.730 -3.172 -1.071", "H -0.930 -1.612 0.641", "H -2.698 -0.561 -0.616", "H -2.847 -0.722 1.775", "H -3.322 2.854 2.503", "H -1.854 4.573 1.677", "H -3.383 3.473 0.180", "H -0.177 1.317 4.036", "H 1.554 0.374 2.658", "H 1.399 2.760 2.926", "H -0.164 2.637 -2.357", "H 0.444 3.883 -0.552", "H 1.961 2.265 -1.043", "H 0.443 0.737 -3.450", "H 1.373 -0.371 -0.658", "H 0.811 -1.190 -3.173", "H 0.298 -5.018 1.038", "H -0.669 -3.855 0.755", "H 1.890 -2.109 -0.572", "H 1.814 -0.919 0.790", "H 1.331 -2.975 -1.951", "H 1.040 -3.681 -0.542"], "intermediate 1": ["Si -1.868 -0.341 0.929", "Ge -0.715 1.722 0.569", "Si -2.371 3.449 0.528", "Si 0.613 2.142 2.512", "Si 0.653 2.008 -1.416", "O 1.201 -0.530 -2.639", "O 0.557 0.008 -1.438", "F 0.210 -2.713 -3.047", "O -0.636 -3.911 -0.757", "O 2.022 -1.112 0.421", "O 1.174 -3.353 0.938", "H -2.547 -0.802 -0.312", "H -2.913 -0.188 1.980", "H -0.944 -1.416 1.374", "H -3.250 3.389 1.728", "H -1.741 4.796 0.494", "H -3.241 3.326 -0.674", "H 1.358 3.424 2.383", "H -0.204 2.211 3.754", "H 1.617 1.054 2.694", "H 0.017 1.989 -2.765", "H 0.655 3.542 -1.242", "H 2.139 1.850 -1.391", "H 2.148 -0.590 -2.409", "H 1.418 -0.656 -0.252", "H 0.638 -1.817 -2.870", "H -1.491 -3.531 -0.497", "H -0.399 -3.469 -1.602", "H 1.557 -2.347 0.715", "H 2.015 -0.553 1.214", "H 1.897 -3.995 0.824", "H 0.431 -3.588 0.254"], "saddle 2": ["Si -1.795 -0.648 0.715", "Ge -0.767 1.508 0.810", "Si -2.541 3.092 1.106", "Si 0.581 1.589 2.783", "Si 0.579 2.523 -1.053", "O 1.005 0.326 -2.872", "O 0.403 0.742 -1.448", "F 0.217 -1.894 -3.197", "O -0.194 -4.554 0.172", "O 2.064 -0.949 -0.079", "O 1.393 -3.088 -1.226", "H -2.511 -0.831 -0.576", "H -2.787 -0.843 1.810", "H -0.782 -1.729 0.836", "H -3.338 2.791 2.326", "H -2.014 4.477 1.236", "H -3.470 3.065 -0.057", "H 1.333 2.871 2.862", "H -0.223 1.455 4.029", "H 1.574 0.479 2.766", "H -0.146 3.009 -2.264", "H 0.541 3.826 -0.243", "H 2.065 2.494 -1.249", "H 1.963 0.292 -2.689", "H 1.442 -0.288 -0.480", "H 0.569 -0.904 -3.053", "H 0.279 -5.234 0.679", "H -0.657 -4.018 0.837", "H 1.679 -2.240 -0.683", "H 1.893 -0.925 0.875", "H 0.887 -2.736 -2.015", "H 0.759 -3.658 -0.658"], "the products' complex": ["Si 3.229 0.420 -0.520", "Ge 1.395 1.032 0.905", "Si 0.908 -0.573 2.628", "Si 1.567 3.287 1.725", "Si -1.601 1.648 -0.047", "O -0.090 1.007 -0.224", "O -1.979 -2.363 0.515", "F -1.682 -0.935 -3.535", "O 0.406 -2.888 -0.696", "O 0.304 -0.723 -2.250", "O -3.499 -1.439 -1.572", "H 3.172 1.205 -1.778", "H 3.190 -1.031 -0.828", "H 4.485 0.734 0.207", "H 1.231 -1.945 2.164", "H 1.713 -0.258 3.835", "H -0.538 -0.494 2.958", "H 0.465 3.590 2.672", "H 2.868 3.413 2.430", "H 1.520 4.242 0.589", "H -2.268 1.598 -1.367", "H -1.501 3.056 0.417", "H -2.393 0.879 0.945", "H 0.140 -0.028 -1.561", "H -1.972 -1.681 1.203", "H -2.892 -1.220 -2.313", "H -0.422 -2.715 -0.178", "H 1.129 -2.820 -0.053", "H 0.406 -1.563 -1.715", "H -0.786 -0.836 -2.970", "H -2.542 -1.989 -0.209", "H -3.963 -0.611 -1.375"], "saddle 3": ["Si 0.329 0.862 3.115", "Ge -1.133 0.902 1.223", "Si -2.882 2.454 1.754", "Si -2.168 -1.241 1.002", "Si 0.076 2.130 -0.633", "O 0.486 0.074 -2.642", "O -0.046 0.377 -1.133", "F -0.311 -2.148 -3.027", "O 1.669 -1.252 -0.092", "O 0.811 -3.473 -0.961", "O 3.216 -0.319 -1.990", "H 1.329 -0.233 2.992", "H -0.413 0.656 4.390", "H 1.069 2.149 3.224", "H -2.328 3.781 2.133", "H -3.788 2.652 0.589", "H -3.708 1.960 2.890", "H -3.015 -1.280 -0.221", "H -1.153 -2.323 0.891", "H -3.041 -1.560 2.166", "H -0.740 2.658 -1.764", "H 0.007 3.351 0.289", "H 1.547 2.200 -0.904", "H 1.465 0.033 -2.513", "H 1.345 -2.196 -0.388", "H 0.042 -1.178 -2.858", "H 0.925 -0.607 -0.377", "H 2.422 -0.998 -0.708", "H 3.790 0.438 -1.791", "H 0.321 -3.130 -1.744", "H 3.746 -0.912 -2.546", "H 0.131 -3.828 -0.366"]}, "run_times": ["search by a learned potential (OrbMol-v2) plus a model of solvation (32 atoms): 953 s on 32 vCPUs (AMD EPYC).", "convergence of saddles, with the descents to their ends, by B3LYP-D4 in C-PCM water, in PySCF, 3 runs (32 atoms): 861 to 1,429 s each on 16 vCPUs (AMD EPYC).", "relaxation of the lowest candidates by B3LYP-D4 in C-PCM water, in PySCF, 4 runs (32 atoms): 102 to 935 s each on 16 vCPUs (AMD EPYC, Intel Xeon).", "vibrations by B3LYP-D4 in C-PCM water, in PySCF, 6 runs (32 atoms): 778 to 1,554 s each on 32 vCPUs (AMD EPYC, Intel Xeon).", "search by a learned potential (OrbMol-v2) plus a model of solvation, 3 runs (15 to 18 atoms): 31 to 381 s each on 16 vCPUs (AMD EPYC).", "relaxation of the lowest candidates by B3LYP-D4 in C-PCM water, in PySCF, 2 runs (17 to 18 atoms): 111 to 152 s each on 8 vCPUs (AMD EPYC).", "vibrations by B3LYP-D4 in C-PCM water, in PySCF, 2 runs (17 to 18 atoms): 286 to 336 s each on 16 vCPUs (AMD EPYC).", "relaxation of the lowest candidates by B3LYP-D4 in C-PCM water, in PySCF, 3 runs (3 to 15 atoms): 17 to 128 s each on 4 vCPUs (AMD EPYC).", "vibrations by B3LYP-D4 in C-PCM water, in PySCF, 3 runs (3 to 15 atoms): 7 to 336 s each on 4 vCPUs (AMD EPYC).", "search by a learned potential (OrbMol-v2) plus a model of solvation, 2 runs (3 to 4 atoms): 10 to 60 s each on 4 vCPUs (AMD EPYC).", "def2-TZVPD single points in PySCF, in four functionals in SMD water, and in ωB97M-V also in C-PCM and a vacuum, 6 runs (32 atoms): 725 to 930 s each on 8 vCPUs (AMD EPYC).", "ωB97M-V/def2-QZVPPD single point in SMD water, in PySCF, 6 runs (32 atoms): 252 to 382 s each on 32 vCPUs (AMD EPYC, Intel Xeon).", "def2-TZVPD single points in PySCF, in four functionals in SMD water, and in ωB97M-V also in C-PCM and a vacuum, 5 runs (3 to 18 atoms): 18 to 283 s each on 4 vCPUs (AMD EPYC).", "ωB97M-V/def2-QZVPPD single point in SMD water, in PySCF (17 atoms): 90 s on 8 vCPUs (AMD EPYC).", "ωB97M-V/def2-QZVPPD single point in SMD water, in PySCF (15 atoms): 143 s on 4 vCPUs (AMD EPYC)."]}